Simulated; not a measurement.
{"formula": "LaSiP3", "space_group": "P2_1/c", "property": "point defect", "of": {"defect": "As on P's site", "site": ["P", "4e", 0.3213, 0.7099, 0.7429]}, "method": {"name": "r²SCAN supercell at one k-point, searched from several starting structures in PBEsol, corrected for its size, and set against HSE06's band edges", "program": "VASP 6.6.1, with our DFT code for the band edges and the permittivity, and pydefect 0.10.1 for the correction"}, "notes": ["An electron that might trap itself beside it wasn't sought. Only the nearest neighbours are listed, so longer bonds may be left out."], "caution": "Some of these results are doubtful; see the notes after them.", "structure": {"cell": {"a": 4.359, "b": 12.88, "c": 7.904, "beta": 93.62}, "sites": [["La", "4e", 0.1724, 0.1876, 0.0402], ["Si", "4e", 0.4724, 0.5542, 0.82], ["P", "4e", 0.1601, 0.058, 0.4555], ["P", "4e", 0.3213, 0.7099, 0.7429], ["P", "4e", 0.3321, 0.526, 0.3986]], "relaxed_in": "r²SCAN", "starting_structure": "a calculated one from the Open Quantum Materials Database"}, "values": {"host_band_gap_eV": 1.27, "stable_charges": [0], "transition_levels": [], "formation_energy_with_fermi_level_at_valence_band_top_eV": {"0": 0.0}, "formation_energy_with_fermi_level_in_mid_gap_eV": 0.0, "growth_for_these_energies": {"favours_the_defect": "most", "chemical_potentials_from_elements_at_0_K_eV": {"As": -0.1, "P": -0.2}, "in_equilibrium_with": ["solid SiP from the Materials Project", "solid LaSi₂P₆ from the Materials Project", "solid LaAs from the Materials Project"]}}, "ground_state": {"method": "r²SCAN", "program": "our DFT code", "energy_above_hull_meV_per_atom": 5, "magnetic_order": "none"}, "notes_on_the_results": {"notes": ["Charges from +2 to −2 were calculated, in a supercell of 80 atoms whose images lie 11.4 Å apart. There, at one mean-value k-point, away from Γ, VASP relaxed 16 defect structures with PBEsol, and then, with r²SCAN, the best at each charge that the defect held. A relaxation stops, often at its first step in the second functional, once it is predicted to gain under 4 meV more in the first or 8 meV in the second, and that gain is counted. One that runs out of steps may have up to 50 meV left. The size correction (after Kumagai and Oba) uses a static permittivity of 17.0 to 19.3 by axis. Of three sites it is on the one that is lowest at a charge of 0, by 0.13 and 0.17 eV in PBEsol. Its other charges were started only there, and on another site its levels may differ.", "Aligned by the mean electrostatic potential, HSE06's valence-band top lies 0.26 eV below r²SCAN's, and its conduction-band bottom 0.04 eV above r²SCAN's, whose gap is 0.97 eV with the supercell's settings. Unless it is said below, a deep level stays put while those edges move, so its depth changes by that edge's shift.", "The defect is neutral at every Fermi level, with no level in the gap.", "At a charge of 0, it has 1 Si at 2.29 Å, where P had 1 Si at 2.19 Å.", "Much of the conduction-band bottom lies on La, whose 4f levels r²SCAN misplaces, so the defect's levels are less sure than usual.", "The remaining notes are on the crystal's structure and ground state.", "The crystal lies 5 meV per atom above another structure of this formula, one from the Materials Project in space group Pna2_1.", "At its size, the gap in r²SCAN is typically 20 to 40% too narrow, by our tests, and can be under half the real one."], "on_the_method": {"known_error": "This sort of defect wasn't checked systematically, but donors' levels deeper than 0.1 eV were 0.4 eV from measured ones on average, and anion vacancies' 0.6 eV; formation energies were 0.5 eV off for Schottky and Frenkel pairs, nearly all in halides, and a like calculation of neutral oxygen vacancies was 0.8 eV off."}}, "run_times": {"this_property": ["Our DFT code, r²SCAN single point (20 atoms, 24 k-points): 12 s on 4 vCPUs (AMD EPYC).", "Our DFT code, HSE06 single point with band energies (20 atoms, 54 k-points, bands at 5 k-points): 4.9 min on 32 vCPUs (AMD EPYC).", "Our DFT code, r²SCAN single point with band energies (20 atoms, 48 k-points, bands at 4 k-points): 16 s on 4 vCPUs (AMD EPYC).", "Our DFT code, r²SCAN DFPT Γ-point phonons, permittivity and Born charges with their ground state (20 atoms, 56 k-points, further k-points of its own for the field's response): 2.0 min on 16 vCPUs (AMD EPYC).", "pydefect, finite-size charge corrections, 18 runs: 2 to 4 s each on 4 vCPUs (AMD EPYC), summing to 52 s.", "Its runs, timed or not, include those on the perfect crystal, and any on an element, but not those behind its hull of competing phases."]}}